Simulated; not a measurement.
{"formula": "NaBiSn2Br8", "space_group": "P2/m", "property": "spin–orbit splittings at the band edges", "method": {"name": "r²SCAN with spin–orbit coupling", "program": "dft", "known_error": "In our tests on 11 semiconductors with no atom heavier than tellurium, r²SCAN's split-off energies were typically 5% under the measured ones (in Carrier and Wei, arXiv:cond-mat/0403409), while its gaps are usually too narrow, and its spin splittings have had only one test against measurement (Sakano et al., arXiv:1205.3005)."}, "notes": ["The bands, and so the gap, were made self-consistent with spin–orbit coupling, with no atom moved.", "The crystal has an inversion, which with time reversal keeps every level twofold, so no band's spins are split.", "Coordinates of k are in the reciprocal axes of the conventional cell.", "The remaining notes are on the crystal's structure and ground state.", "Without spin–orbit coupling, the gap in r²SCAN+rVV10 of a compound of Pb, Bi or Po can be far wider than the real one, as it is in PbTe and Bi₂Te₃.", "With spin–orbit coupling a gap in r²SCAN+rVV10 is usually too narrow, so it needn't be nearer the real one than the gap without."], "values": {"r²SCAN_gap_without_the_coupling_eV": 2.12, "r²SCAN_gap_with_the_coupling_eV": 1.42, "valence_top_at": "zone-boundary point k = (0, 0.5, 0)", "conduction_bottom_at": "zone-boundary point k = (0.5, 0, 0)", "valence_spin_splitting_meV": 0, "valence_spin_splitting_coefficient_α_eV_Å": 0, "conduction_spin_splitting_meV": 0, "conduction_spin_splitting_coefficient_α_eV_Å": 0}, "structure": {"cell": {"a": 6.684, "b": 8.534, "c": 7.075, "beta": 91.08}, "sites": [["Na", "1a", 0, 0, 0], ["Bi", "1b", 0, 0.5, 0], ["Sn", "2l", 0.5, 0.244, 0.5], ["Br", "2m", 0.2571, 0, 0.6503], ["Br", "2n", 0.2288, 0.5, 0.6629], ["Br", "4o", 0.2495, 0.2529, 0.1475]], "relaxed_in": "r²SCAN+rVV10", "starting_structure": "a calculated one from the Alexandria database"}, "ground_state": {"method": "r²SCAN+rVV10", "program": "dft", "energy_above_hull_meV_per_atom": 37, "magnetic_order": "none"}, "notes_on_the_results": {"notes": ["Without the coupling, the conduction edge at the zone-boundary point k = (0, 0, 0.5) has three levels within 804 meV. With it, the second pair of levels there lies 1.03 eV higher than the first, and the third 1.54 eV higher. The closest fit to one threefold level has a split-off energy of 1.16 eV. That doesn't count as a value, since levels so far apart may be unrelated, and fit by chance.", "Without the coupling, the valence edge isn't a threefold level that lies clear of the other bands, so it gets no split-off energy."]}, "run_times": {"this_property": ["r²SCAN single point, 2 runs (12 atoms): 10 s (24 k-points) and 34 s (96 k-points) on 4 vCPUs (Intel Xeon).", "r²SCAN single point with band energies, 2 runs (12 atoms, 24 k-points): 10 s (bands at 52 k-points) and 12 s (bands at 69 k-points) on 16 vCPUs (Intel Xeon).", "r²SCAN single point with band energies (12 atoms, 24 k-points, bands at 17 k-points): 20 s on 4 vCPUs (Intel Xeon).", "r²SCAN+SOC single point with band energies (12 atoms, 24 k-points, with a search for the band edges over many further k-points): 15 s on 16 vCPUs (Intel Xeon).", "Together these used 14 vCPU-minutes."]}}